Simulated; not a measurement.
{"formula": "CaMgTe2", "space_group": "Pmmn", "property": "Bader charges", "method": {"name": "r²SCAN+rVV10, with Bader's analysis of the density", "program": "our DFT code", "known_error": "In our tests on over 100 crystals, our DFT code's and VASP's mean charges of an element differed by 0.01 e in the median, and by about 0.3 e at most, in perchlorates, where our DFT code's match a calculation with all the electrons."}, "notes": ["A Bader charge is not an oxidation state: in a salt it's usually smaller, and in an alloy it also counts how the atoms share the space.", "Our own script averages the atoms' charges, and gives any maximum of the density on a bond between two like atoms of a non-metal or metalloid to those atoms.", "The values leave out spin–orbit coupling.", "The remaining notes are on the crystal's structure and ground state.", "The gap in r²SCAN+rVV10 is typically 20 to 30% too narrow, by our tests.", "With spin–orbit coupling a gap in r²SCAN+rVV10 is usually too narrow, so it needn't be nearer the real one than the gap without."], "values": {"mean_charges_e": {"Ca": 1.46, "Mg": 1.65, "Te": -1.56}, "mean_basin_volumes_Å3": {"Ca": 14.4, "Mg": 7.0, "Te": 47.3}}, "structure": {"origin_choice": 2, "cell": {"a": 4.315, "b": 6.201, "c": 8.675}, "sites": [["Ca", "2a", 0.25, 0.25, 0.1286], ["Mg", "2a", 0.25, 0.25, 0.6213], ["Te", "2b", 0.25, 0.75, 0.1397], ["Te", "2b", 0.25, 0.75, 0.6089]], "relaxed_in": "r²SCAN+rVV10", "starting_structure": "a calculated one from the Alexandria database"}, "ground_state": {"method": "r²SCAN+rVV10", "program": "our DFT code", "energy_above_hull_meV_per_atom": 38, "magnetic_order": "none"}, "run_times": {"this_property": ["Our DFT code, r²SCAN+rVV10 single point with Bader charges (8 atoms, 180 k-points): 18 s on 4 vCPUs (AMD EPYC)."]}}